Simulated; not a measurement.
{"formula": "Zr10Ga3Bi3", "space_group": "P-62m", "property": "plasma frequency and Fermi velocity", "method": {"name": "r²SCAN", "program": "The DFT code and BoltzTraP2 26.3.1", "known_error": "In our tests on 28 metals, its plasma frequencies missed the measured ones by 13% in the median and were mostly too high, most of all in the magnets Fe and FeSn, at 1.7 and 2.6 times the measured."}, "notes": ["BoltzTraP2 interpolated the bands from 360 irreducible k-points. The sums over the Fermi surface are at 300 K, without spin–orbit coupling. The plasma frequency is Drude's, unscreened. All electrons are taken to have one mean free path λ, which isn't calculated. Correlations that make electrons heavier are left out."], "values": {"plasma_frequency_eV": 2.4, "rms_fermi_velocity_1e5_m_per_s": 3.14, "resistivity_times_mean_free_path_1e-16_ohm_m2": 28.8, "lowest_plasma_frequency_eV": 2.11, "highest_plasma_frequency_eV": 2.88, "resistivity_times_mean_free_path_along_best_axis_1e-16_ohm_m2": 21.3, "resistivity_times_mean_free_path_along_worst_axis_1e-16_ohm_m2": 34.9}, "structure": {"cell": {"a": 8.406, "c": 5.759}, "sites": [["Zr", "3f", 0.2522, 0, 0], ["Zr", "3g", 0.7579, 0, 0.5], ["Zr", "4h", "1/3", "2/3", 0.2387], ["Ga", "3f", 0.6153, 0, 0], ["Bi", "3g", 0.3978, 0, 0.5]], "relaxed_in": "r²SCAN", "starting_structure": "a calculated one, made by putting other elements into a structure from the Materials Project or the Crystallography Open Database and relaxing it with the learned potential PET-OMat"}, "ground_state": {"method": "r²SCAN", "program": "dft", "energy_above_hull_meV_per_atom": 46, "magnetic_order": "none"}, "notes_on_the_results": {"notes": ["The plasma frequency is 2.11 eV in the ab plane and 2.88 along c, with a root mean square of 2.40. On their own k-mesh, these sums have 0.49 states per eV and atom at the Fermi level.", "The resistivity times λ is 34.9 × 10⁻¹⁶ Ω m² in the ab plane and 21.3 along c, with a harmonic mean of 28.8."]}, "run_times": {"this_property": ["r²SCAN single point with band energies, 7 runs (16 atoms, 175 k-points): from 13 s (bands at 35 k-points) to 60 s (bands at 320 k-points) on 16 vCPUs (AMD EPYC), summing to 5.1 min.", "BoltzTraP2, band interpolation and Boltzmann transport, 4 runs (16 atoms, 9 bands): from 3 s (35 irreducible k-points) to 4 s (360 irreducible k-points) on 4 vCPUs (AMD EPYC), summing to 14 s.", "Together these used 82 vCPU-minutes."]}}